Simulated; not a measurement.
{"material": "amorphous SiO₂/largely crystalline HfO₂ with an oxide layer of 50% La and 50% Na", "family": "dipole layers between amorphous silica and largely crystalline hafnia", "design": {"dopant": "Na", "codopant": "La", "share": 50}, "added_cations_1e14_per_cm2": {"La": 3.63, "Na": 3.63}, "method": "Learned potentials made this structure. NEP89 quenched the two films, and PET-MAD relaxed them, and then, with every mass set to 25 u, melted the middle of the stack at 5000 K, held it at 3200 K for 4.5 ps, cooled it to 1400 K in 9 ps and then to 100 K, and relaxed it. r²SCAN at 500 eV (PAW, Γ point, dipole correction) then relaxed it for up to 12 steps, towards 0.12 eV/Å. Atoms tagged 0 stayed where the potentials put them, and those tagged 2 moved as one body. The undoped stacks' and crystalline oxides' values were calculated beforehand in the DFT code, with the same PAW files. A threshold shift is the vacuum step of a blank, which is the same stack with a layer of HfO₂, less this stack's.", "check_against_measurements": "This method missed its check: for six elements, differences between mean shifts were 0.32 V off, where 0.25 was allowed and predicting no change gives 0.44. That supports a large change's direction, and not its size. The other quantities are unchecked. No measured shift was compared for Na.", "limits": "There is no silicon channel, gate metal or fixed charge, and the layer was put at the interface by hand. The potentials have no explicit long-range electrostatics. PET-MAD's energies favour large dipoles more than r²SCAN's do, so it probably exaggerates differences between layers. The slab's free faces can set its gap. The melt's height is fixed by an assumed volume for each oxide, which the added thickness mostly repeats.", "note": "This is one small glass. Its step scatters from glass to glass by 0.6 to 1.2 V, depending on the layer, so only the mean of many is a prediction. A state's shares are as the DFT code divides it among the atoms, and another division would give other shares.", "zero_of_the_shifts": "The blank only adds HfO₂ to HfO₂, which should shift nothing, yet its vacuum step lies 0.26 ± 0.05 V from that of the stack with no layer, for an unknown cause. So the zero of these shifts is unsure by about that much, and those from the blank were mostly more negative than the measured ones.", "threshold_shift_of_all_cells_V": {"mean": -1.167, "standard_error": 0.083, "cells": 125, "mean_from_the_stack_with_no_layer": -0.897}, "r2SCAN": {"vacuum_step_hafnia_less_silica_eV": -0.035, "slab_gap_eV": 3.787, "highest_filled_state_shares": {"Si": 0.01, "O": 0.93, "Hf": 0.03, "Na": 0.0, "La": 0.03}, "lowest_empty_state_shares": {"Si": 0.16, "O": 0.61, "Hf": 0.01, "Na": 0.07, "La": 0.15}, "threshold_shift_V": -1.987, "largest_force_left_eV_per_angstrom": 0.696, "dopants": {"La": {"effective_coordination_number": 5.23, "oxygen_bond_angstrom": 2.399, "share_of_its_oxygens_on_Si": 0.53, "share_of_its_oxygens_on_Hf": 0.53}, "Na": {"effective_coordination_number": 4.27, "oxygen_bond_angstrom": 2.416, "share_of_its_oxygens_on_Si": 0.71, "share_of_its_oxygens_on_Hf": 0.35}}, "Si_O_Si_bridges": 43, "oxygens_on_one_Si": 10, "O_O_bonds": 0}, "structure_from_the_learned_potentials": {"cell_angstrom": [10.5, 10.5, 28.0], "elements": "Si O O Si O O Si O O O O O O O O O O O Si Si O Si O O O O Si Si O O Si O O Si Si O Si O Si Si O O O O Si Si O O O O O O O Si Si O O O Si Si Si O O Si O O O Si O O O Si O Hf Hf O Hf O O O Hf O O Hf O O O O O O Hf Hf Hf O O O O Hf O Hf Hf O O Hf Hf O O Hf O Hf Hf O Hf O Hf O Hf O O O O O Hf O O Hf O O O Hf O O O O O O O O O O O Hf O Hf O Na O La O O Na Na La O O O La Na O La", "tags": "1101100101110010011011110110010001000101000001111001001000110110100010101112221221122122211212112222111212211222211211112211221211212112212211121111111111111111", "positions_angstrom": [[6.86, 9.123, 11.767], [3.582, 6.592, 9.616], [6.627, 9.704, 5.175], [8.624, 3.959, 11.086], [9.703, 7.911, 11.776], [6.718, 4.893, 7.369], [4.509, 2.993, 8.082], [5.876, 2.939, 8.94], [7.6, 8.615, 7.467], [6.189, 1.91, 14.369], [9.085, 5.443, 11.643], [6.801, 9.184, 10.095], [5.556, 5.339, 5.032], [1.045, 4.351, 5.692], [4.163, 9.814, 9.642], [8.348, 3.036, 8.032], [1.243, 9.675, 5.306], [7.532, 4.619, 9.964], [2.323, 1.821, 11.906], [0.204, 8.68, 6.082], [1.548, 6.71, 11.423], [6.865, 2.143, 15.812], [7.146, 7.432, 11.912], [1.146, 8.816, 13.117], [4.457, 6.346, 7.151], [7.754, 9.819, 12.863], [3.179, 6.642, 11.25], [7.862, 9.688, 6.252], [9.864, 2.401, 5.995], [1.82, 2.447, 10.482], [4.021, 10.445, 8.191], [7.293, 3.114, 5.584], [2.915, 6.08, 5.058], [0.568, 2.424, 9.48], [3.371, 5.82, 8.214], [4.822, 3.277, 6.502], [7.117, 3.914, 8.612], [9.119, 9.742, 9.416], [1.555, 5.878, 5.948], [8.579, 6.914, 11.237], [3.652, 4.265, 8.631], [3.831, 10.454, 5.071], [1.917, 5.953, 7.529], [3.85, 1.557, 8.281], [6.113, 4.17, 6.03], [3.963, 9.677, 11.247], [8.329, 7.189, 9.608], [3.99, 5.642, 12.159], [5.366, 9.736, 12.104], [1.891, 1.73, 5.924], [5.171, 9.845, 7.21], [0.431, 0.861, 9.021], [8.015, 0.734, 6.74], [0.844, 2.901, 6.428], [0.821, 8.173, 11.699], [9.223, 9.119, 5.574], [2.683, 10.059, 7.356], [0.941, 3.118, 8.042], [0.199, 9.772, 9.095], [7.972, 8.705, 9.065], [2.395, 0.167, 5.869], [3.629, 2.627, 12.324], [7.817, 3.162, 12.174], [8.362, 2.306, 6.561], [2.916, 0.261, 11.75], [4.749, 7.971, 5.152], [0.517, 7.113, 5.69], [4.431, 6.442, 5.537], [1.014, 9.063, 10.303], [0.293, 8.938, 7.689], [9.824, 3.16, 10.28], [5.069, 9.499, 5.611], [10.445, 7.515, 19.31], [6.55, 2.375, 18.925], [9.117, 7.548, 17.568], [3.813, 9.242, 21.149], [4.93, 7.493, 21.438], [6.295, 0.49, 22.91], [2.99, 2.269, 17.182], [3.811, 5.747, 21.15], [4.928, 0.492, 21.435], [0.084, 9.041, 17.186], [0.103, 2.383, 17.211], [7.594, 9.236, 22.539], [3.813, 2.244, 21.148], [10.451, 3.953, 19.32], [9.063, 5.739, 21.15], [6.339, 2.236, 20.952], [8.738, 0.486, 22.961], [7.728, 4.068, 19.198], [9.161, 3.91, 17.7], [2.345, 9.24, 22.543], [1.34, 5.775, 18.734], [3.489, 3.994, 22.962], [4.656, 4.344, 15.251], [7.643, 0.71, 15.982], [8.738, 3.985, 22.959], [4.927, 3.995, 21.436], [8.742, 7.488, 22.967], [7.59, 2.236, 22.536], [3.98, 0.464, 17.432], [5.357, 5.786, 17.362], [4.045, 0.285, 15.415], [2.342, 2.242, 22.538], [4.001, 7.536, 17.397], [1.046, 3.993, 22.912], [9.064, 9.236, 21.149], [1.345, 9.218, 18.768], [10.406, 5.725, 17.33], [10.182, 7.488, 21.441], [10.178, 3.988, 21.436], [1.093, 9.231, 20.958], [7.593, 5.737, 22.539], [8.054, 7.81, 15.767], [6.556, 9.147, 18.903], [3.494, 7.495, 22.969], [1.421, 2.265, 18.744], [4.845, 7.532, 15.42], [2.8, 9.246, 17.165], [2.55, 0.492, 18.952], [6.341, 9.234, 20.954], [6.301, 7.488, 22.912], [3.966, 4.113, 17.226], [2.816, 5.82, 16.979], [6.296, 3.991, 22.91], [2.342, 5.743, 22.542], [8.239, 9.557, 18.007], [1.089, 2.236, 20.954], [5.151, 3.937, 19.155], [9.468, 0.479, 17.145], [6.34, 5.738, 20.954], [10.192, 0.341, 15.271], [1.09, 5.736, 20.956], [2.458, 4.071, 18.82], [0.02, 0.461, 19.148], [3.488, 0.494, 22.96], [9.062, 2.235, 21.146], [7.965, 5.681, 17.32], [1.051, 7.487, 22.917], [1.047, 0.492, 22.911], [5.462, 0.546, 19.225], [6.616, 5.736, 18.907], [7.708, 7.426, 19.093], [10.178, 0.487, 21.436], [7.803, 3.474, 15.938], [5.95, 6.668, 9.504], [2.483, 7.461, 18.913], [6.66, 5.968, 15.429], [8.29, 1.928, 18.155], [5.162, 7.532, 19.24], [8.868, 1.442, 13.484], [3.204, 6.076, 14.483], [5.354, 3.585, 13.056], [5.678, 2.227, 17.03], [5.4, 9.316, 17.29], [1.174, 1.673, 12.998], [1.763, 0.073, 14.575], [9.417, 8.833, 14.173], [3.537, 8.187, 11.603], [5.996, 9.704, 14.92]]}, "structure_after_r2SCAN": {"cell_angstrom": [10.5, 10.5, 28.0], "elements": "Si O O Si O O Si O O O O O O O O O O O Si Si O Si O O O O Si Si O O Si O O Si Si O Si O Si Si O O O O Si Si O O O O O O O Si Si O O O Si Si Si O O Si O O O Si O O O Si O Hf Hf O Hf O O O Hf O O Hf O O O O O O Hf Hf Hf O O O O Hf O Hf Hf O O Hf Hf O O Hf O Hf Hf O Hf O Hf O Hf O O O O O Hf O O Hf O O O Hf O O O O O O O O O O O Hf O Hf O Na O La O O Na Na La O O O La Na O La", "tags": "1101100101110010011011110110010001000101000001111001001000110110100010101112221221122122211212112222111212211222211211112211221211212112212211121111111111111111", "positions_angstrom": [[6.907, 9.073, 11.662], [3.552, 6.676, 9.556], [6.627, 9.704, 5.175], [8.754, 4.025, 11.034], [9.79, 7.994, 11.77], [6.718, 4.893, 7.369], [4.509, 2.993, 8.082], [5.884, 2.938, 8.923], [7.6, 8.615, 7.467], [6.471, 2.255, 14.17], [9.349, 5.506, 11.438], [6.764, 9.053, 10.016], [5.556, 5.339, 5.032], [1.045, 4.351, 5.692], [4.182, 9.852, 9.645], [8.348, 3.036, 8.032], [1.243, 9.675, 5.306], [7.544, 4.601, 9.979], [2.735, 2.02, 11.771], [0.204, 8.68, 6.082], [1.577, 6.751, 11.429], [7.323, 2.624, 15.486], [7.272, 7.378, 11.87], [1.271, 8.956, 13.056], [4.457, 6.346, 7.151], [7.857, 9.859, 12.61], [3.185, 6.736, 11.171], [7.862, 9.688, 6.252], [9.864, 2.401, 5.995], [1.895, 2.405, 10.418], [4.021, 10.445, 8.191], [7.293, 3.114, 5.584], [2.915, 6.08, 5.058], [0.622, 2.397, 9.469], [3.371, 5.82, 8.214], [4.822, 3.277, 6.502], [7.117, 3.914, 8.612], [9.098, 9.734, 9.408], [1.555, 5.878, 5.948], [8.745, 6.961, 11.167], [3.652, 4.265, 8.631], [3.831, 10.454, 5.071], [1.917, 5.953, 7.529], [3.85, 1.557, 8.281], [6.113, 4.17, 6.03], [4.015, 9.735, 11.243], [8.466, 7.181, 9.555], [4.16, 5.785, 11.97], [5.434, 9.681, 12.054], [1.891, 1.73, 5.924], [5.171, 9.845, 7.21], [0.416, 0.86, 8.974], [8.015, 0.734, 6.74], [0.844, 2.901, 6.428], [0.903, 8.252, 11.689], [9.223, 9.119, 5.574], [2.683, 10.059, 7.356], [0.941, 3.118, 8.042], [0.181, 9.777, 9.091], [7.989, 8.657, 9.032], [2.395, 0.167, 5.869], [4.198, 2.668, 11.586], [8.048, 3.409, 12.288], [8.362, 2.306, 6.561], [3.049, 0.36, 11.821], [4.749, 7.971, 5.152], [0.517, 7.113, 5.69], [4.431, 6.442, 5.537], [1.061, 9.103, 10.266], [0.293, 8.938, 7.689], [9.889, 3.146, 10.247], [5.069, 9.499, 5.611], [10.882, 8.103, 18.937], [6.998, 2.956, 18.578], [9.532, 8.107, 17.191], [4.269, 9.839, 20.782], [5.386, 8.09, 21.071], [6.752, 1.087, 22.543], [3.439, 2.868, 16.893], [4.268, 6.344, 20.783], [5.384, 1.089, 21.068], [0.516, 9.596, 16.801], [0.543, 3.004, 16.842], [8.05, 9.833, 22.172], [4.269, 2.841, 20.781], [10.887, 4.561, 18.947], [9.52, 6.336, 20.783], [6.796, 2.833, 20.585], [9.194, 1.083, 22.594], [8.162, 4.652, 18.838], [9.594, 4.494, 17.354], [2.801, 9.837, 22.176], [1.757, 6.379, 18.376], [3.945, 4.591, 22.595], [5.018, 4.84, 14.962], [8.115, 1.212, 15.665], [9.194, 4.582, 22.592], [5.384, 4.592, 21.069], [9.199, 8.085, 22.6], [8.046, 2.832, 22.169], [4.404, 1.056, 17.112], [5.75, 6.385, 17.007], [4.364, 0.83, 15.111], [2.799, 2.84, 22.171], [4.418, 8.117, 17.066], [1.503, 4.59, 22.545], [9.521, 9.833, 20.782], [1.764, 9.791, 18.416], [10.819, 6.32, 16.96], [10.638, 8.085, 21.074], [10.634, 4.584, 21.069], [1.55, 9.828, 20.592], [8.049, 6.334, 22.172], [8.4, 8.393, 15.461], [6.988, 9.721, 18.553], [3.95, 8.092, 22.602], [1.861, 2.863, 18.385], [5.176, 8.089, 15.07], [3.184, 9.819, 16.81], [2.978, 1.063, 18.601], [6.797, 9.831, 20.588], [6.757, 8.085, 22.545], [4.367, 4.715, 16.941], [3.205, 6.409, 16.642], [6.753, 4.588, 22.543], [2.798, 6.34, 22.175], [8.684, 10.134, 17.703], [1.546, 2.833, 20.587], [5.597, 4.523, 18.78], [9.895, 1.052, 16.839], [6.797, 6.335, 20.587], [10.645, 0.946, 14.985], [1.547, 6.334, 20.589], [2.883, 4.68, 18.498], [0.461, 1.055, 18.774], [3.945, 1.091, 22.593], [9.518, 2.832, 20.779], [8.371, 6.218, 16.927], [1.507, 8.084, 22.55], [1.503, 1.089, 22.544], [5.9, 1.125, 18.874], [7.045, 6.315, 18.534], [8.139, 7.989, 18.703], [10.635, 1.084, 21.07], [8.266, 3.952, 15.502], [5.867, 6.426, 10.134], [2.924, 8.055, 18.577], [7.032, 6.532, 15.06], [8.736, 2.522, 17.81], [5.611, 8.105, 18.887], [10.104, 2.731, 13.757], [3.553, 6.546, 14.279], [5.557, 3.812, 12.896], [6.154, 2.741, 16.71], [5.79, 9.874, 16.963], [1.878, 2.236, 13.091], [2.157, 0.227, 14.478], [9.654, 9.522, 13.909], [3.493, 8.273, 11.566], [6.396, 10.251, 14.626]]}, "run_times": ["melt and quench of 2 cells with the learned potential PET-MAD, 64 runs (160 atoms): 2,275 to 6,032 s each on 4 vCPUs (AMD EPYC, Intel Xeon).", "r²SCAN relaxation, 125 runs (160 atoms): 146 to 963 s each on 16 vCPUs (AMD EPYC, Intel Xeon).", "HSE06 single point, 4 runs (160 atoms): 442 to 851 s each on 16 vCPUs (AMD EPYC, Intel Xeon)."]}